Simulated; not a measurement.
{"formula": "CaMo6Te6", "space_group": "P-6", "property": "optical response and colour of a metal", "method": {"name": "r²SCAN+rVV10", "program": "dft", "known_error": "In our tests on 21 metals, its reflectance near 633 nm missed the measured one by 4 percentage points in the median, but by 19 to 28 in copper, TiN and AuAl₂, and in an earlier test by 38 in VN."}, "notes": ["The spectrum is that of independent particles, without local fields or spin–orbit coupling. The free electrons' damping isn't calculated, but taken as 0.1 eV. The transitions between bands are smeared by 0.1 eV, and their lifetimes, which would smooth peaks and dips, are left out.", "A reflectance is a flat surface's at normal incidence, and the colour is that of its mirror reflection in daylight. They and ε are means over polarisations. The film is free-standing and has that mean ε, and the sunlight is AM1.5G. The sphere is far smaller than the wavelength, and a value for a range is a mean over photon energy.", "The lowest plasmon is taken as the first energy at which ε₁ rises through zero with an ε₂ under 2, or under 5 if that zero is sharp. The strongest peak of energy loss can lie far higher."], "caution": "Some of these results are doubtful; see the notes after them.", "structure": {"cell": {"a": 9.116, "c": 4.577}, "sites": [["Ca", "1a", 0, 0, 0], ["Mo", "3j", 0.1938, 0.4827, 0], ["Mo", "3k", 0.1482, 0.6234, 0.5], ["Te", "3j", 0.426, 0.3656, 0], ["Te", "3k", 0.0281, 0.273, 0.5]], "relaxed_in": "r²SCAN+rVV10", "starting_structure": "a guess, made by putting other elements into another crystal's structure, and relaxing or resizing it with learned potentials"}, "values": {"unscreened_plasma_energy_of_free_electrons_eV": 1.66, "least_unscreened_plasma_energy_over_polarisations_eV": 0.35, "polarisation_of_plasmon_and_onset": "along c", "lowest_plasmon_eV": 0.64, "interband_onset_eV": 1.08, "width_of_clear_window_above_plasmon_eV": 0.44, "reflectance_percent": {"450 nm": 48, "550 nm": 42, "633 nm": 43, "650 nm": 43}, "permittivity_at_633_nm": {"ε1": 16, "ε2": 13}, "interband_ε2": {"0.5 eV": 0.13, "0.75 eV": 0.22, "1 eV": 2.8, "1.25 eV": 7.3, "1.5 eV": 8.7, "2 eV": 13, "3 eV": 18, "5 eV": 13}, "colour_CIELAB": {"L*": 71, "a*": 1, "b*": -5, "C*": 5}, "sunlight_absorbed_by_an_opaque_piece_percent": 57, "daylight_through_a_10_nm_film_percent": 28, "width_of_hyperbolic_range_eV": 0.28, "absorption_of_a_small_sphere_in_water_um2_per_um3": {"400 to 700 nm": 6.9, "700 to 1350 nm": 1.9}, "mean_interband_ε2_from_800_to_2500_nm": 3.9}, "ground_state": {"method": "r²SCAN+rVV10", "program": "dft", "energy_above_hull_meV_per_atom": 1, "magnetic_order": "none"}, "notes_on_the_results": {"notes": ["The free electrons' plasma energy is 1.66 eV (0.4 across c and 2.8 along c). The plasmon is given for light polarised along c, where the crystal conducts best. With the transitions between bands, the lowest plasmon lies at 0.64 eV, where that polarisation's ε₁ rises through zero and ε₂, with the free electrons' part, is 3.1. With such a loss a zero counts only if its width is under a fifth of its energy, and this one's width is 0.10 eV, which depends on the assumed damping. By axis, the lowest plasmons are: none under 8 eV across c and 0.64 eV along c.", "Up to 8 eV, the mean ε₂ of the transitions between bands has a local peak of 18 at 3.0 eV. For light polarised along c, the ε₂ of the transitions between bands first reaches 1 at 1.08 eV. It stays under 1 from the plasmon up to 1.08 eV, which is a clear window of 0.44 eV.", "At 633 nm, depending on the polarisation, it reflects 41% across c and 47% along c, a contrast of 6 points.", "Between 0.5 and 5 eV, a small sphere of it in water absorbs with its most prominent peak at 0.60 eV, where its cross-section for each volume is 5.6 μm² per μm³ and ε is −2.8 + 3.7i for the polarisation that absorbs most. By 5 eV that cross-section has risen further, to 40. The sphere's plasmon needs ε₁ near −3.5 and a small ε₂.", "From 0.3 eV, the lowest energy that is looked at, to 0.58 eV the crystal is hyperbolic: ε₁ is negative for one polarisation and positive for another, and in both larger in size than ε₂. The loss matters least at 0.38 eV, where ε is 16 + 0.27i across c and −34 + 14i along c. Its upper end is set by the negative ε₁, and just beyond it ε is −3.6 + 3.9i along c.", "Its free electrons move almost only along one direction. Such a metal often opens a gap by a Peierls distortion, which needs a larger cell or less symmetry than the relaxation allows.", "The remaining notes are on the crystal's structure and ground state.", "The ground state's bands, in r²SCAN+rVV10, touch or overlap only slightly, and that functional can close a real gap."]}, "run_times": {"this_property": ["r²SCAN+rVV10 single point with independent-particle optics (13 atoms, 128 k-points, 222 bands, k·p interpolation between the k-points): 3.8 min on 4 vCPUs (AMD EPYC)."]}}